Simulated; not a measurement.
{"formula": "K3Sb", "space_group": "Fm-3m", "property": "refractive index and optical absorption", "method": {"name": "r²SCAN+rVV10 by independent particles, moved to HSE06's gap, without excitons, local fields, phonons or spin–orbit coupling", "program": "dft", "known_error": "In our tests on 54 crystals with direct gaps over 1.2 eV, it missed the refractive index measured below the gap by 3% on average, while Abbe numbers were about a quarter too high, and absorption near the edge was often only half the measured."}, "notes": ["The onsets share the error of HSE06's gap. In our tests on 150 semiconductors to which it gave 1 to 4 eV, HSE06 missed the measured gap by 0.3 eV on average, and was up to about 1 eV too narrow in ionic ones.", "The remaining notes are on the crystal's structure and ground state.", "The gap in r²SCAN+rVV10 is typically 20 to 30% too narrow, by our tests.", "With spin–orbit coupling a gap in r²SCAN+rVV10 is usually too narrow, so it needn't be nearer the real one than the gap without."], "caution": "Some of these results are doubtful; see the notes after them.", "structure": {"cell": {"a": 8.382}, "sites": [["K", "4a", 0, 0, 0], ["K", "8c", 0.25, 0.25, 0.25], ["Sb", "4b", 0.5, 0.5, 0.5]], "relaxed_in": "r²SCAN+rVV10", "starting_structure": "a measured one from the Crystallography Open Database"}, "values": {"refractive_index_at_long_wavelengths": 2.53, "electronic_permittivity": 6.38, "refractive_index_at_589_nm": 3.25, "abbe_number": null, "onset_of_direct_absorption_at_1_per_μm_eV": 1.5, "onset_above_band_gap_eV": 0.03, "onset_of_direct_absorption_at_10_per_μm_eV": 2.18, "direct_absorption_at_589_nm_per_μm": 6.9, "efficiency_of_an_ideal_solar_cell_0.5_μm_thick_by_direct_absorption_percent": 30.8}, "ground_state": {"method": "r²SCAN+rVV10", "program": "dft", "energy_above_hull_meV_per_atom": 0, "magnetic_order": "none"}, "notes_on_the_results": {"notes": ["Every transition is moved up by 0.06 eV, which makes the least direct gap 1.47 eV, as in HSE06. That is also its band gap.", "The transition across r²SCAN+rVV10's least direct gap, at Γ, is allowed: its Kane energy 2|p|²/m is 6.84 eV, as a mean over polarisations. That is summed over the 3 transitions within about 0.03 eV of the lowest.", "Up to 8 eV, the mean ε₂, smoothed, has peaks of 12 at 3.3 eV, 12 at 3.7 eV and 2.0 at 6.2 eV.", "Light of 589 nm lies above the direct gap, so the index there is the real part of a complex one, which we haven't tested and which can change fast with the wavelength. The index rises by 0.3923 from 656 to 486 nm, for an Abbe number of 5.8, which doesn't count, since the crystal absorbs at or near those wavelengths.", "Sunlight (AM1.5G) offers 30.1 mA/cm² above the band gap of 1.47 eV, of which a film 500 nm thick on a mirror, with no reflection at its front, absorbs 28.6. With only the radiative loss of a perfect absorber with that gap, a film's efficiency would be 30.8%.", "Spin–orbit coupling, which is left out, narrows the least direct gap by 0.16 eV, and may move the onsets by as much. The absorption at 589 nm could then be much stronger."]}, "run_times": {"this_property": ["HSE06 single point with band energies (4 atoms, 5×5×5 k-mesh, bands at 3 k-points): 11 s on 16 vCPUs (AMD EPYC).", "r²SCAN+rVV10 single point with independent-particle optics, 2 runs (4 atoms, 5×5×5 k-mesh): 8 s (1 k-point for the optics, 8 empty bands) and 11 s (26 empty bands) on 4 vCPUs (AMD EPYC).", "Together these used 4.2 vCPU-minutes."]}}